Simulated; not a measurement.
{"formula": "MnFe", "space_group": "Pmma", "property": "altermagnetism and spin splitting", "method": {"name": "r²SCAN", "program": "dft", "known_error": "Its classing of a given order agreed with a second analysis for all 137 antiferromagnets in our tests, so it is as sure as the calculated order and structure."}, "notes": ["In the calculated order, spins are parallel out to 2.47 Å, and opposed in all of the Mn–Mn pairs at 2.55 Å and in none of the Fe–Mn pairs at 2.63 Å. The real crystal's pattern can be another.", "The remaining notes are on the crystal's structure and ground state.", "r²SCAN puts the magnetic metals Cr, Fe and Co too low in energy beside many of their compounds, so one that has been made can seem unstable, most of all where that element is among its competing phases.", "r²SCAN can give a metal moments that are too large, or that the real one lacks, and can choose the wrong order.", "r²SCAN's large moments on Mn made several metals' volumes over 5% too large in our tests."], "caution": "The crystal's structure or ground state is in some doubt; see the notes after the results.", "structure": {"cell": {"a": 4.276, "b": 2.666, "c": 4.684}, "sites": [["Mn", "2e", 0.25, 0, 0.1477], ["Fe", "2f", 0.25, 0.5, 0.632]], "relaxed_in": "r²SCAN", "starting_structure": "a calculated one from the Open Quantum Materials Database"}, "values": {"is_altermagnet": false, "largest_spin_moment_within_a_sphere_μB": 3.62}, "ground_state": {"method": "r²SCAN", "program": "dft", "energy_above_hull_meV_per_atom": 138, "magnetic_order": "antiferromagnetic"}, "notes_on_the_results": {"notes": ["It isn't an altermagnet, since a translation takes one spin's atoms to the other's, which makes the two spins' bands the same at every k-point. None of the orders that were searched is one.", "The remaining notes are on the crystal's structure and ground state.", "Another structure of this formula, one from the Materials Project in space group P4/mmm, lies 23 meV per atom below the crystal.", "Against the structure on which the magnetic orders were first compared, the lowest one's relaxation strains the crystal by up to 2.9% and shifts atoms by up to 0.11 Å."]}}